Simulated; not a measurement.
{"defect": "a vacancy of O", "place": "5.5 Å from the electrode's outer plane at interface 1, in the amorphous HfO₂", "stack": "amorphous HfO₂ between Ru(0001) electrodes", "series": ["A vacancy of O, in a stack of amorphous HfO₂ between Ru(0001) electrodes, by its depth"], "model": "The clean cell has 204 atoms and an area of 95 Å², with sides of 9.8 and 9.8 Å. It repeats the electrode and the oxide with no vacuum, so it's a shorted capacitor with two interfaces, whose outer planes of metal are 19.0 Å apart. The electrode is 5 atomic planes of hcp Ru(0001). It has r²SCAN's lattice. The oxide has its exact formula, with no further oxygen for the electrode. So thin a glass lies partly in layers along the electrodes. The learned potential PET-MAD melted the oxide and cooled it over 19 ps to its bulk's density, with springs that kept the electrode whole and the layers from mixing. r²SCAN took the lowest of 2 such stacks, tried 14 local disturbances on it (none of the last round lowered it by over 0.06 eV), and relaxed its atoms and period. It is one model, and a real interface has many structures. A barrier comes from a straight line through the oxide's inner potentials, extended towards the metal, though in a glass they can bend. ", "method": "Plane-wave PAW DFT, with waves that fade out about a cutoff of 510 eV and end at 561, a shifted 2×2×1 k-mesh and 0.2 eV of Gaussian smearing, extrapolated to none. The meta-GGA r²SCAN and the screened hybrid HSE06 each relaxed all the atoms, and the meta-GGA LAK is a single point on r²SCAN's structures. Each functional's last run had a search for lower electronic states, and a free spin unless a note says otherwise. A hybrid gives the oxide the widest gap of these, and is the least suited to the metal. The learned potential PET-MAD relaxed 8 starts at this site. r²SCAN relaxed 1 of the resulting forms and the unrelaxed site, and then the lowest with its ions moved as for a higher and a lower charge. HSE06 began from r²SCAN's lowest, from any near rival of another charge, from the unrelaxed site, and with those moves if a level lay near the Fermi level. Before r²SCAN's lowest form was chosen, another learned potential relaxed 64 distortions of the best so far, which gave no new form to try. The lattice is the clean stack's. Every formation energy includes r²SCAN's step to a 4×4×1 mesh, which is +0.00 eV. The oxide's band edges are its bulk's in the same functional, lined up by the potential at its inner atoms. A glass's lie in the tails of its bands. The cell is neutral, so any charge on the defect comes from the electrodes, whose Fermi level sets it. Every value is for this cell's 10.5 × 10¹³ defects per cm², with no correction to a lone defect. Inside the oxide that density favours smaller charges, lowers a positive defect's levels and raises a negative one's. No value has vibrations or temperature.", "known_errors": "Against 10 measured barriers for electrons, in stacks with stoichiometric interfaces, HSE06 was 1.34 eV off on average (42% of their size), mostly too low. That failed our check, as it did no better between like cases than predicting no change. Against 8 measured barriers for electrons, in stacks with oxidised interfaces, HSE06 was 0.80 eV off on average (25% of their size), mostly too low. That failed our check, as it did no better between like cases than predicting no change. A defect's shift of the barrier had the measured sign in 9 of 9 cases in HSE06, as a median over sites, though 7 of those medians were under 0.1 eV. No formation energy or size of a shift was checked. Where this model's barriers differ from a real gate's, a defect inside the oxide can take another charge there, and its energy differs by about its charge times that. In r²SCAN, doubling the cell's area (at one k-point) lowered the formation energies of charged defects inside the oxide by 0.07 to 0.21 eV in HfO₂ (four cases, averaging 3.5% of their mean size) and by 0.4 to 0.5 eV in SiO₂ (three, 23%). It moved two in amorphous Al₂O₃ by −0.1 and +0.7 eV, the second of which had rebuilt the small cell's glass, and two at an interface by up to 0.06 eV. A harder search, from other random starts, agreed within 0.02 eV in 22 of 23 sampled cases, and lowered one O vacancy in a glass by 1.4 eV (23%). Both used only PET-MAD. Further starts from another learned potential lowered 5 of 50 cases by over 0.1 eV, by a median of 0.4 eV (19%) and up to 4.8, and the method says whether this case had those. No search annealed, so a lower form can still be missed, above all in a glass.", "notes": ["In every relaxation with HSE06 and r²SCAN the vacancy hopped or its surroundings rebonded, so those values are of what it became. The place, bonds and peaks given are the first site's, and it may now lie several Å from there.", "In r²SCAN O165 has left its site, 3.9 Å from the electrode's outer plane at interface 1, in the amorphous HfO₂, for a place 1.9 Å away and 4.9 Å from the electrode's outer plane at interface 1, in the amorphous HfO₂. So the values are of the defect together with that rearrangement.", "The values in HSE06 are of another structure than r²SCAN's lowest. In HSE06 O165 has left its site, 3.9 Å from the electrode's outer plane at interface 1, in the amorphous HfO₂, for a place 2.4 Å away and 5.4 Å from the electrode's outer plane at interface 1, in the amorphous HfO₂. So the values are of the defect together with that rearrangement.", "In r²SCAN the bonding also changed over 5 Å from the defect (Hf115–O178), which is particular to this model, and the bands' shifts include that dipole.", "By a continuum model that is good to about a factor of two, with a charge of +2 its periodic copies raise the formation energy by roughly 0.1 eV, against a lone defect's between the same electrodes.", "With a free spin HSE06 makes a false magnet of this electrode (0.26 μB on its average atom), so its values here have no spin.", "In LAK the spins of far atoms differ from the clean stack's, which adds noise to that energy."], "conventions": "A formation energy exchanges atoms with O₂ molecules. Edges and peaks count from the Fermi level, and the near atoms' places from the defect, with z rising through the oxide from interface 1 to 2. The barrier runs from the Fermi level to the oxide's conduction edge, and HSE06's is for its own relaxed stack. The bands' shift fades towards a far electrode because the two are shorted. A peak is one in the density of Kohn–Sham states on the oxide's atoms near the defect, between −5 and +2.8 eV, and isn't a charge transition level. An orbital of both spins that lay wholly on those atoms would count as two states. The defect's charge state counts from the clean site, and is inferred from the count of electrons, the spin and the electrode's gain of Bader electrons, where those agree. Other charge states are given if they were found within 0.7 eV in r²SCAN, or 0.35 in HSE06. The electrode's gain is a tenth to four fifths of the charge, since the oxide's polarisation offsets part of it, and its outer layer can take part. The energy of moving this site's O atom elsewhere is the vacancy's formation energy plus that of the O in its new place, in a separate cell with r²SCAN's structure, so the two don't interact. A negative scavenging energy means that the electrode's interior would take it. An O that is added at the interface often takes another's site and pushes that one along it or into the oxide, so its energy depends on this model's structure.", "the_site_in_the_clean_stack_in_r²SCAN": [{"atom": "O158", "bonds_angstrom": ["Hf 2.03", "Hf 2.05", "Hf 2.31"], "bader_charge": -1.33}], "formation_energy_eV": {"HSE06": 3.09, "LAK": 3.79, "r²SCAN": 3.92}, "inferred_charge_state": {"HSE06": "+2", "LAK": "+2", "r²SCAN": "+2"}, "scavenging_energies_eV": {"between the electrode's inner atoms": {"HSE06": 4.16, "LAK": 4.89, "r²SCAN": 4.84}}, "moving_its_O_to_the_nearer_interface_eV": {"HSE06": -0.4, "LAK": 0.33, "r²SCAN": 0.27}, "electron_barrier_of_the_clean_interface_eV": {"HSE06": 2.27, "LAK": 1.93, "r²SCAN": 1.87}, "agreement_of_the_functionals": {"formation_energy": "the same sign in all, with a spread of 0.83 eV, or 23% of its mean size"}, "relaxed_structure": {"HSE06": {"bonds_angstrom": {"Hf150": {"O168": 2.09, "O190": 2.09, "O165": 2.11, "O97": 2.13, "O152": 2.15, "O88": 2.33, "O191": 2.47}, "Hf144": {"O165": 1.99, "O99": 2.09, "O201": 2.11, "O140": 2.15, "O159": 2.15, "O116": 2.34, "O147": 2.78}, "Hf93": {"O204": 1.98, "O196": 2.14, "O152": 2.16, "O195": 2.17, "O155": 2.18, "O165": 2.3, "O133": 2.31}}, "distances_across_the_vacancy_angstrom": {"Hf150–Hf93": {"now": 3.47, "clean": 3.49}, "Hf144–Hf93": {"now": 3.64, "clean": 3.62}, "Hf150–Hf144": {"now": 3.84, "clean": 3.82}}, "new_bonds_between_host_atoms_angstrom": {"Hf93–O165": 2.3, "Hf150–O165": 2.11}, "broken_bonds_angstrom": {"Ru65–O114": 3.68, "Ru68–O114": 3.31, "Hf77–O165": 3.65, "O165–Hf167": 3.67}, "largest_move_of_a_host_atom_angstrom": {"within 5 Å": 2.48, "beyond": 0.19}, "near_atoms_angstrom": {"O165": [-0.04, 0.07, -0.06], "Hf150": [0.24, -2.02, -0.2], "Hf144": [-1.43, 1.34, 0.59], "Hf93": [2.08, 0.92, -0.24], "O152": [2.19, -1.2, -0.62], "O190": [0.1, -1.84, 1.88], "O195": [2.13, 0.06, 1.75], "O114": [-0.87, 1.04, -2.43], "O140": [-0.32, 1.56, 2.41], "O201": [-2.86, 0.27, -0.54], "O99": [-2.14, 0.05, 2.08], "O196": [1.11, 2.65, -1.05], "O155": [1.93, 0.62, -2.4], "O88": [-1.93, -2.56, 0.46], "O168": [0.45, -2.33, -2.26], "O133": [1.95, 2.63, 1.32], "O159": [-0.78, 3.39, 0.69], "O97": [1.66, -3.4, 0.59], "O204": [3.97, 1.53, -0.28], "O147": [-2.69, 3.19, -1.06], "O116": [-3.41, 2.36, 1.32], "O191": [-0.39, -4.33, -0.8]}}, "r²SCAN": {"bonds_angstrom": {"Hf150": {"O190": 2.05, "O168": 2.09, "O152": 2.11, "O97": 2.22, "O165": 2.25, "O191": 2.3, "O88": 2.3}, "Hf144": {"O165": 2.06, "O99": 2.08, "O201": 2.1, "O140": 2.13, "O159": 2.17, "O116": 2.19, "O147": 2.61}, "Hf93": {"O204": 1.93, "O196": 2.11, "O152": 2.14, "O195": 2.16, "O155": 2.16, "O133": 2.3, "O165": 2.8}}, "distances_across_the_vacancy_angstrom": {"Hf150–Hf93": {"now": 3.63, "clean": 3.49}, "Hf144–Hf93": {"now": 3.83, "clean": 3.63}, "Hf150–Hf144": {"now": 3.95, "clean": 3.83}}, "new_bonds_between_host_atoms_angstrom": {"Hf93–O165": 2.8, "Hf121–O128": 2.46, "Hf150–O165": 2.25}, "broken_bonds_angstrom": {"Ru65–O114": 2.72, "Ru71–O183": 2.9, "Hf115–O178": 2.89, "O128–Hf129": 3.2, "Hf146–O152": 2.99, "O165–Hf167": 3.51}, "largest_move_of_a_host_atom_angstrom": {"within 5 Å": 1.99, "beyond": 0.34}}}, "electrons": {"HSE06": {"oxide_edges_nearest_the_defect_in_the_clean_stack_eV": {"valence": -3.2, "conduction": 2.36}, "those_edges_as_the_layer_of_defects_shifts_them_eV": {"valence": -3.44, "conduction": 2.12}, "peaks_that_it_adds_in_that_gap": "none found", "bader_electrons_gained_by_the_electrode": 0.92, "bader_charges": {"Hf150": 2.77, "Hf144": 2.75, "Hf93": 2.77}, "their_changes_from_the_clean_stack": {"Hf150": 0.01, "Hf144": -0.03, "Hf93": 0.0}, "shift_of_the_oxide's_bands_eV_by_distance_from_that_interface": {"4 Å": -0.22, "8 Å": -0.23, "11 Å": -0.18, "13 Å": -0.15, "15 Å": -0.08}}, "LAK": {"oxide_edges_nearest_the_defect_in_the_clean_stack_eV": {"valence": -2.58, "conduction": 2.0}, "those_edges_as_the_layer_of_defects_shifts_them_eV": {"valence": -2.84, "conduction": 1.75}, "peaks_that_it_adds_in_that_gap": "none found", "bader_electrons_gained_by_the_electrode": 0.84, "bader_charges": {"Hf150": 2.77, "Hf144": 2.72, "Hf93": 2.73}, "their_changes_from_the_clean_stack": {"Hf150": 0.01, "Hf144": -0.06, "Hf93": -0.03}, "spin_on_the_near_atoms_muB": 0.0, "shift_of_the_oxide's_bands_eV_by_distance_from_that_interface": {"4 Å": -0.23, "8 Å": -0.3, "11 Å": -0.24, "13 Å": -0.21, "15 Å": -0.08}}, "r²SCAN": {"oxide_edges_nearest_the_defect_in_the_clean_stack_eV": {"valence": -2.51, "conduction": 1.94}, "those_edges_as_the_layer_of_defects_shifts_them_eV": {"valence": -2.75, "conduction": 1.69}, "peaks_that_it_adds_in_that_gap": "none found", "bader_electrons_gained_by_the_electrode": 0.78, "bader_charges": {"Hf150": 2.72, "Hf144": 2.67, "Hf93": 2.68}, "their_changes_from_the_clean_stack": {"Hf150": 0.01, "Hf144": -0.06, "Hf93": -0.03}, "spin_on_the_near_atoms_muB": 0.0, "shift_of_the_oxide's_bands_eV_by_distance_from_that_interface": {"4 Å": -0.22, "8 Å": -0.29, "11 Å": -0.23, "13 Å": -0.2, "15 Å": -0.08}}}, "run_times": ["search of the defect's forms with the learned potential PET-MAD, 3 runs (203 to 205 atoms): 105 to 290 s each on 16 vCPUs (AMD EPYC, Intel Xeon).", "relaxation with r²SCAN, 21 runs (203 to 205 atoms): 102 to 2,788 s each on 16 vCPUs (AMD EPYC).", "single point with r²SCAN, 8 runs (203 to 205 atoms): 448 to 1,947 s each on 16 vCPUs (AMD EPYC).", "relaxations with a learned potential, and not DFT, 3 runs (203 to 205 atoms): 6 to 16 s each on one shared H100.", "single point with HSE06, 5 runs (203 to 205 atoms): 61 to 1,235 s each on one H200.", "relaxation with HSE06, 2 runs (203 to 204 atoms): 35 to 37 s each on one H100.", "relaxation with HSE06 (203 atoms): 83 s on one H200.", "single point with LAK, 4 runs (203 to 205 atoms): 3,560 to 6,884 s each on 16 vCPUs (AMD EPYC).", "survey of an interstitial's places with the learned potential PET-MAD, 2 runs (205 atoms): 71 to 124 s each on 16 vCPUs (AMD EPYC).", "single point with PBEsol, 3 runs (204 to 205 atoms): 479 to 1,078 s each on 16 vCPUs (AMD EPYC, Intel Xeon).", "single point with HSE06 (205 atoms): 74 s on one H100."]}